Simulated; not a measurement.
{"material": "AlN with Sr on 4.17% of the cation sites and Ge on 4.17% of the cation sites, stress-free", "series": ["AlN with 2 X on cation sites and 2 Ge on cation sites, in a cell of 48 formula units, stress-free: the element X changes", "AlN with 2 Sr on cation sites and 2 X on cation sites, in a cell of 48 formula units, stress-free: the element X changes", "AlN with n Sr on cation sites and n Ge on cation sites, in a cell of 48 formula units, stress-free: the number n changes"], "method": "Plane-wave PAW DFT in our DFT code, with static nuclei, in a neutral periodic cell of 48 formula units, Al44Sr2Ge2N48. Structures were searched with the learned potential PET-MAD, which also proposed the steps, and relaxed on r²SCAN+rVV10's forces at the k-point (¼, ¼, ¼). Values in r²SCAN, PBEsol and LDA are each relaxed again in that functional, on its own lattice, and HSE06's are single points on the r²SCAN+rVV10 structures. Energies, gaps and charges are taken on four k-points that include Γ, after a search for lower electronic states, which also tries spin in the main method, and in the others if the gap is narrow. A gap is between the last filled and the first empty level there, a defect's included. The smooth cutoff is centred at 570 eV, or 510 eV in HSE06. The cell's size and c/a are free, and it keeps its hexagonal shape. The cations are in one fixed quasi-random arrangement. Coordinations are Hoppe's effective ones, with their weighted bond lengths. The dopants' and vacancies' sites aren't searched again in the reversed state, so it can differ in energy. Uniform reversal is a climbing elastic band on which the columns of atoms along c are held in step. The atoms are otherwise free. A barrier is its top over the starting state. That top wasn't tested for a second unstable direction, so a lower way may lie beside it. The polarisation is half the charge that a reversal moves along c, by Berry phases. Those phases, and the images' and the reversed state's energies, are at (¼, ¼, ¼). The steepest slope is the field along c at which the band's own path would run downhill throughout. Nothing is relaxed in a field, so it only estimates the intrinsic coercive field. Real films switch by nuclei and moving walls, at lower fields. The free path holds no atoms, and its barrier depends on the cell's size. It was searched with PET-MAD, on which its way between the saddles rests. The other methods have only the saddle that is highest in the main one.", "known_errors": ["The checks against measurements give mean differences, for r²SCAN+rVV10 unless another method is named. Our marks were set beforehand. A value's is in brackets, and changes between compositions or stresses have to be within 50% of their size, with 80% going the right way.", "The polarisation, against the remanent one of AlScN, AlBN, AlYN, AlGdN, GaScN and ZnMgO films: 7% off on 15 values (mark 10%); the changes are 37% off; 6 of 6 go the right way. This met our marks.", "The steepest slope of a uniform reversal's energy against its polarisation, in stress-free cells, against alloy films' coercive fields: 4.0 times as large on 9 values (mark 50%). This missed our marks. In clamped AlScN it's 6 times. Films switch by nuclei and moving walls.", "That slope's relative changes, against those of coercive fields: the changes are 39% off; 12 of 14 go the right way. This met our marks.", "Barriers have no measured values. Other dopants weren't checked, nor the effects of vacancies.", "VASP's r²SCAN+rVV10 differs by 1% on 6 barriers (of 228 meV per formula unit on average).", "In undoped crystals, on 24 barriers (of 409 meV per formula unit on average), the differences from the RPA are 3% for r²SCAN+rVV10, 4% for r²SCAN, 8% for PBEsol, 4% for LDA and 2% for HSE06.", "The free path is searched twice, the second time harder, and the lower sound one is kept. ", "Our DFT code warns that the Berry phases' mesh is coarse, but 2×2×4 k-points changed 7 polarisations by 0.2% at most.", "Another quasi-random arrangement of the dopants changed 12 uniform barriers by 4% on average, and 19 meV per formula unit at most."], "starting_state": {"r²SCAN+rVV10": {"a_A": 3.138, "c_A": 5.029, "c_over_a": 1.603, "mean_u": 0.3819, "least_and_most_buckling_of_a_column_A": [0.31, 0.68], "volume_per_cation_site_A3": 21.45, "by_element": {"Al": {"coordination": 4.0, "bond_A": 1.896, "bader_charge_e": 2.5}, "Sr": {"coordination": 4.0, "bond_A": 2.336, "bader_charge_e": 1.4}, "Ge": {"coordination": 4.0, "bond_A": 1.877, "bader_charge_e": 2.07}, "N": {"coordination": 3.8, "bond_A": 1.895, "bader_charge_e": -2.43}}}, "gap_eV": {"r²SCAN+rVV10": 3.64, "HSE06": 4.48}}, "uniform_reversal": {"by the layered hexagonal structure": {"motion": "Each buckled layer flattens, and buckles the other way.", "barrier_meV_per_formula_unit": {"r²SCAN+rVV10": 283.1, "r²SCAN": 292.2, "PBEsol": 241.5, "LDA": 242.4, "HSE06": 279.7}, "polarisation_uC_per_cm2": {"r²SCAN+rVV10": 132.2, "r²SCAN": 132.0, "PBEsol": 131.2, "LDA": 133.3}, "steepest_slope_as_a_field_there_and_back_MV_per_cm": {"r²SCAN+rVV10": [34.8, 35.6], "r²SCAN": [35.4, 36.2], "PBEsol": [30.3, 30.9], "LDA": [31.0, 31.6]}, "reversed_state's_energy_meV_per_formula_unit": {"r²SCAN+rVV10": 5.2, "r²SCAN": 5.1, "PBEsol": 4.9, "LDA": 5.1}, "r²SCAN+rVV10": {"anions'_mean_travel_against_the_cations_A": 1.191, "effective_charge_of_an_anion_over_that_travel_e": -2.97, "images": {"charge_switched_uC_per_cm2": [0.0, 7.3, 18.5, 36.0, 62.1, 98.5, 151.0, 180.8, 209.2, 231.1, 246.2, 256.9, 264.4], "energy_meV_per_formula_unit": [0.0, 18.6, 69.2, 146.4, 226.6, 274.4, 283.3, 270.2, 218.7, 143.2, 74.1, 24.7, 5.2], "largest_force_left_eV_per_A": 0.06}}, "top": {"r²SCAN+rVV10": {"a_A": 3.319, "c_A": 4.256, "c_over_a": 1.282, "mean_u": 0.5158, "least_and_most_buckling_of_a_column_A": [-0.08, -0.05], "volume_per_cation_site_A3": 20.3, "by_element": {"Al": {"coordination": 4.4, "bond_A": 1.944, "bader_charge_e": 2.52}, "Sr": {"coordination": 4.9, "bond_A": 2.292, "bader_charge_e": 1.36}, "Ge": {"coordination": 4.5, "bond_A": 1.942, "bader_charge_e": 2.09}, "N": {"coordination": 4.3, "bond_A": 1.945, "bader_charge_e": -2.45}}}, "gap_eV": {"r²SCAN+rVV10": 2.83, "HSE06": 3.63}}}}, "lowest_free_path_found": {"search": "PET-MAD relaxed 10 paths, towards 1 reversed state. The one that was kept, by its r²SCAN+rVV10 top, began as the route by the layered hexagonal structure, taken by single columns. It has 22 high summits in PET-MAD, of which r²SCAN+rVV10 refined 1.", "barrier_meV_per_formula_unit": {"r²SCAN+rVV10": 87.4, "r²SCAN": 83.5, "PBEsol": 84.8, "LDA": 88.6, "HSE06": 83.4}, "r²SCAN+rVV10": {"barrier_eV_per_cell": 4.2, "barrier_over_the_lowest_uniform_one": 0.31, "columns_at_the_top": {"under a fifth of the way": 6, "on their way": 1, "over four fifths of the way": 17}}, "top": {"r²SCAN+rVV10": {"a_A": 3.147, "c_A": 5.109, "c_over_a": 1.624, "mean_u": 0.5597, "least_and_most_buckling_of_a_column_A": [-0.72, 0.69], "volume_per_cation_site_A3": 21.9, "by_element": {"Al": {"coordination": 3.9, "bond_A": 1.891, "bader_charge_e": 2.5}, "Sr": {"coordination": 4.0, "bond_A": 2.337, "bader_charge_e": 1.41}, "Ge": {"coordination": 4.0, "bond_A": 1.863, "bader_charge_e": 2.1}, "N": {"coordination": 3.8, "bond_A": 1.891, "bader_charge_e": -2.44}}}, "gap_eV": {"r²SCAN+rVV10": 3.29, "HSE06": 4.11}}}, "changes": {"from": "AlN, stress-free", "the barrier to uniform reversal by the layered hexagonal structure, in meV per formula unit": {"r²SCAN+rVV10": 56.9, "r²SCAN": 57.4, "PBEsol": 47.0, "LDA": 48.3, "HSE06": 56.1, "methods_agree_on_the_sign": "yes"}, "the barrier on the lowest free path found, in meV per formula unit": {"r²SCAN+rVV10": -7.6, "r²SCAN": -7.9, "PBEsol": -7.7, "LDA": -7.4, "HSE06": -8.6, "methods_agree_on_the_sign": "yes"}, "the polarisation that reverses by the layered hexagonal structure, in μC/cm²": {"r²SCAN+rVV10": -2.8, "r²SCAN": -2.7, "PBEsol": -2.6, "LDA": -2.7, "methods_agree_on_the_sign": "yes"}}, "r²SCAN+rVV10_structure_at_the_top_by_the_layered_hexagonal_structure": {"cell_A": [[9.957, 0.0, 0.0], [0.0, 11.497, 0.0], [0.0, 0.0, 8.513]], "fractional_positions": {"Al": "0.9984 0.0018 0.9689; 0.1643 0.2517 0.9684; 0.9997 0.1680 0.2151; 0.1625 0.4175 0.2110; 0.9959 0.0011 0.4645; 0.1645 0.2565 0.4652; 0.0003 0.1679 0.7186; 0.1583 0.4182 0.7227; 0.9971 0.4997 0.9674; 0.1620 0.7497 0.9681; 0.9984 0.6641 0.2152; 0.1607 0.9145 0.2122; 0.9961 0.5006 0.4654; 0.1574 0.7464 0.4653; 0.9992 0.6639 0.7179; 0.1588 0.9147 0.7213; 0.3307 0.9974 0.9675; 0.5030 0.2434 0.9736; 0.3313 0.1708 0.2087; 0.5006 0.4185 0.2129; 0.5032 0.2492 0.4580; 0.3309 0.1652 0.7254; 0.3292 0.5034 0.9680; 0.5010 0.7481 0.9613; 0.3309 0.6688 0.2122; 0.5048 0.9145 0.2100; 0.5059 0.7452 0.4728; 0.3261 0.6732 0.7216; 0.5053 0.9148 0.7235; 0.6705 0.9980 0.9679; 0.8333 0.2484 0.9673; 0.6699 0.1640 0.2156; 0.8364 0.4142 0.2161; 0.6720 0.9967 0.4652; 0.8338 0.2478 0.4661; 0.6701 0.1585 0.7178; 0.8384 0.4150 0.7169; 0.6734 0.5017 0.9641; 0.8364 0.7530 0.9611; 0.8342 0.9185 0.2167; 0.6761 0.5029 0.4673; 0.8366 0.7537 0.4726; 0.6737 0.6706 0.7161; 0.8370 0.9191 0.7164", "Sr": "0.3336 0.0017 0.4668; 0.4981 0.4134 0.7154", "Ge": "0.3281 0.5032 0.4640; 0.6704 0.6682 0.2164", "N": "0.9979 0.0031 0.2213; 0.1630 0.2531 0.2211; 0.0021 0.1678 0.4749; 0.1629 0.4222 0.4714; 0.9980 0.0038 0.7283; 0.1641 0.2536 0.7284; 0.9992 0.1681 0.9744; 0.1646 0.4191 0.9769; 0.9983 0.5002 0.2231; 0.1632 0.7468 0.2215; 0.9957 0.6625 0.4746; 0.1370 0.9019 0.4745; 0.9976 0.4989 0.7259; 0.1612 0.7502 0.7281; 0.9964 0.6650 0.9744; 0.1584 0.9133 0.9762; 0.3338 0.9970 0.1990; 0.5036 0.2479 0.2171; 0.3322 0.1994 0.4755; 0.5030 0.4235 0.4459; 0.3289 0.9948 0.7479; 0.5034 0.2180 0.7321; 0.3293 0.1701 0.9768; 0.5005 0.4213 0.9947; 0.3272 0.5032 0.2268; 0.5034 0.7453 0.2235; 0.3318 0.6689 0.4711; 0.5284 0.9003 0.4788; 0.3028 0.5159 0.7228; 0.5009 0.7435 0.7258; 0.3324 0.6695 0.9772; 0.5059 0.9118 0.9711; 0.6683 0.9980 0.2209; 0.8342 0.2496 0.2263; 0.6681 0.1637 0.4696; 0.8351 0.4135 0.4707; 0.6732 0.9960 0.7285; 0.8321 0.2494 0.7228; 0.6724 0.1633 0.9796; 0.8346 0.4135 0.9779; 0.6746 0.5057 0.2229; 0.8333 0.7504 0.2269; 0.6722 0.6660 0.4708; 0.8352 0.9181 0.4717; 0.6957 0.5142 0.7262; 0.8368 0.7544 0.7222; 0.6705 0.6695 0.9776; 0.8357 0.9153 0.9775"}}, "run_times": ["one route's r²SCAN+rVV10 relaxations and elastic bands in our DFT code, with starts and steps from PET-MAD (96 atoms): 709 s on 8 vCPUs (AMD EPYC 9755).", "a search for paths with PET-MAD, and its r²SCAN+rVV10 saddles in our DFT code, 2 runs (96 atoms): 2,592 to 6,874 s each on 16 vCPUs (AMD EPYC 9755, Intel Xeon Platinum 8488C).", "r²SCAN+rVV10 single points in our DFT code, with a search for lower electronic states and Bader charges (96 atoms): 370 s on 8 vCPUs (AMD EPYC 9755).", "the phases, bands and saddle relaxed again in r²SCAN, in our DFT code, with steps from PET-MAD (96 atoms): 270 s on 8 vCPUs (AMD EPYC 9755).", "r²SCAN single points in our DFT code, with a search for lower electronic states (96 atoms): 118 s on 8 vCPUs (AMD EPYC 9755).", "the phases, bands and saddle relaxed again in PBEsol, in our DFT code, with steps from PET-MAD (96 atoms): 310 s on 8 vCPUs (AMD EPYC 9755).", "PBEsol single points in our DFT code, with a search for lower electronic states (96 atoms): 56 s on 8 vCPUs (AMD EPYC 9755).", "the phases, bands and saddle relaxed again in LDA, in our DFT code, with steps from PET-MAD (96 atoms): 293 s on 8 vCPUs (AMD EPYC 9755).", "LDA single points in our DFT code, with a search for lower electronic states (96 atoms): 53 s on 8 vCPUs (AMD EPYC 9755).", "HSE06 single points in our DFT code, with a search for lower electronic states (96 atoms): 34 s on one H100.", "r²SCAN+rVV10 single points in our DFT code, with a search for lower electronic states and Berry phases (96 atoms): 136 s on 8 vCPUs (AMD EPYC 9755).", "r²SCAN single points in our DFT code, with a search for lower electronic states and Berry phases (96 atoms): 168 s on 8 vCPUs (AMD EPYC 9755).", "PBEsol single points in our DFT code, with a search for lower electronic states and Berry phases (96 atoms): 94 s on 8 vCPUs (AMD EPYC 9755).", "LDA single points in our DFT code, with a search for lower electronic states and Berry phases (96 atoms): 80 s on 8 vCPUs (AMD EPYC 9755)."]}